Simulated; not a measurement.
{"material": "amorphous Sb₂₀Ge₁₄Se₆₆", "nominal_atomic_percent": {"Ge": 14.0, "Sb": 20.0, "Se": 66.0}, "how_its_cells_were_made": "A learned potential (a NEP) cooled 6 melts of about 100 atoms (starting temperature 1200 K) at 0.7 K/ps, under 0.3 GPa, and another, PET-MAD, annealed them. VASP, in r²SCAN+rVV10 without spin, then relaxed each glass's atoms and volume at 0 K. The melts were cooled under a load, which was chosen to bring six trial glasses near their measured densities. So fast a quench leaves more disorder than a real glass has, and the composition may really crystallise or unmix.", "cells": 6, "density": {"method": "The volume that VASP's r²SCAN+rVV10 gave after the learned potential's quench.", "known_error": "It was about 4% under the measured density in 32 chalcogenide glasses and films.", "g_per_cm3": 4.69}, "thermal_conductivity": {"method": "Calculated by the harmonic theory of Allen and Feldman, in r²SCAN+rVV10 without spin, by our plane-wave PAW DFT code. That relaxed each cell's atoms again at its volume, to 0.003 eV/Å, and found its force constants by perturbation theory, at 300 eV and Γ. They were interpolated to 4×4×4 wavevectors, with the long-ranged forces of the Born charges. Those forces are left out in cells 3, 4 and 6, where the filled and empty levels at that k-point, which may be a defect's, lie within 0.5 eV, and the levels there are smeared by 0.05 eV. A mode's diffusivity sums its couplings to the others by the heat flux, and we gave that sum's delta function a Gaussian's standard deviation of 0.36 to 0.37 meV, which is four spacings of the lower half of the modes. The modes have Bose–Einstein statistics, and the structure is frozen at every temperature. Anharmonicity, the long free paths of sound waves, any electrons' heat and a film's interfaces are left out.", "known_error": "It usually reads low, and it failed its check on changes. For about 35 chalcogenide glasses and films at room temperature, it gave a median of about 0.75 of the measured value, and 0.6 to 1.15 for eight in ten. Most bulk selenides read about 0.7, as did Ge₂Sb₂Te₅, the best-measured film, while one laboratory's films and two Te-rich glasses mostly read high. It followed the changes among bulk Ge–Ga–Se glasses, but among like tellurides it did worse than assuming none. Other temperatures are unchecked, and many such glasses soften or crystallise below 600 K.", "numerical_tests": "In tests on about ten chalcogenide cells, another k-point moved the value at 300 K by up to 4%, and the recommended 500 eV by about 1% at most. Leaving out the Born charges' forces lowered it by 2 to 6%. VASP's force constants, with our own sum, gave 7% more in one cell. Twice the atoms moved GeSe₂'s by −1 ± 3%.", "cautions": ["Some of these results are doubtful; see the notes after them."], "at_300_k_w_per_m_k": 0.144, "its_standard_error_over_the_cells": 0.004, "by_cell_at_300_k_w_per_m_k": {"1": 0.143, "2": 0.131, "3": 0.148, "4": 0.136, "5": 0.156, "6": 0.15}, "thermal_diffusivity_at_300_k_mm2_per_s": 0.112, "by_temperature_w_per_m_k": {"100 K": 0.131, "150 K": 0.138, "200 K": 0.141, "250 K": 0.143, "300 K": 0.144, "400 K": 0.145, "500 K": 0.145, "600 K": 0.145}, "notes_on_the_results": {"cautions": ["In cell 6, some interpolated modes away from Γ are imaginary, and are left out."]}}, "minimum_thermal_conductivity": {"method": "Cahill and Pohl's formula, for comparison, with the speeds of sound from Voigt's averages of VASP's r²SCAN+rVV10 elastic constants. For those a learned potential proposed how the ions follow a strain.", "known_error": "It reads high. For about 35 chalcogenides, the value at 300 K was a median 1.3 times the measured one, and 1.1 to 2.1 for eight in ten. Such cells' Young's moduli average about 14% under the measured ones, so the speeds are probably a little low.", "longitudinal_and_transverse_speeds_km_per_s": [2.18, 1.19], "at_300_k_w_per_m_k": 0.26, "at_high_temperature_w_per_m_k": 0.26}, "thermodynamics": {"method": "Our harmonic sums over the same r²SCAN+rVV10 modes of our DFT code, at constant volume.", "known_error": "They weren't checked against measurements. They leave out anharmonicity, expansion, the glass transition and the configurational entropy.", "heat_capacity_j_per_g_k": {"100 K": 0.207, "150 K": 0.243, "200 K": 0.26, "250 K": 0.269, "300 K": 0.275, "400 K": 0.28, "500 K": 0.283, "600 K": 0.284}, "vibrational_entropy_at_300_k_j_per_k_and_mole_of_atoms": 42.6, "zero_point_energy_mev_per_atom": 25.1}, "vibrations": {"method": "Our sums over the same harmonic r²SCAN+rVV10 modes and Allen–Feldman diffusivities of our DFT code, with the cells pooled. A participation ratio is 1 where all atoms share a mode's energy equally.", "known_error": "They weren't checked against measurements. In four cells of various glasses, VASP's wavenumbers agreed within about 5 cm⁻¹ (root mean square). So small a cell describes the lowest band poorly, and overstates a localised mode's participation ratio.", "columns": ["per cent of the modes", "their mean diffusivity in mm²/s", "per cent of the conductivity at 300 K", "their mean participation ratio at Γ", "per cent of the infrared intensity at Γ, by the Born charges of cells 1, 2 and 5"], "by_wavenumber_per_cm": {"0 to 20": [2.8, 0.459, 12.2, 0.44, 0.3], "20 to 40": [9.1, 0.279, 23.8, 0.47, 1.2], "40 to 60": [11.0, 0.191, 19.6, 0.47, 2.5], "60 to 80": [11.8, 0.147, 16.2, 0.45, 3.7], "80 to 100": [10.5, 0.111, 10.8, 0.42, 5.2], "100 to 120": [8.5, 0.079, 6.2, 0.35, 5.1], "120 to 140": [5.0, 0.046, 2.1, 0.21, 3.6], "140 to 160": [2.8, 0.03, 0.8, 0.11, 5.3], "160 to 180": [3.7, 0.034, 1.1, 0.11, 13.5], "180 to 200": [8.2, 0.041, 2.9, 0.2, 16.1], "200 to 220": [7.8, 0.032, 2.1, 0.18, 9.2], "220 to 240": [4.2, 0.011, 0.4, 0.08, 5.1], "240 to 260": [3.0, 0.012, 0.3, 0.08, 6.1], "260 to 280": [4.5, 0.018, 0.6, 0.08, 11.1], "280 to 300": [4.7, 0.018, 0.7, 0.09, 7.6], "300 to 320": [2.4, 0.011, 0.2, 0.07, 4.3], "320 to 340": [0.1, 0.002, 0.0, 0.04, 0.0]}}, "dielectric_response": {"method": "Perturbation theory in r²SCAN+rVV10 by our DFT code, on one shifted k-point, with the ions' part from the harmonic modes at Γ. One soft mode can dominate that part in a cell, so these are medians over cells 1, 2 and 5.", "known_error": "These weren't checked against measurements, and defect levels in a quenched cell's gap can inflate them. In 99 chalcogenide cells the electronic constant was a median 6% above that of a method in VASP, and the static one 9%. In cells 2 and 5, the program warned that the k-points may be too few for this response.", "electronic_dielectric_constant": 8.17, "static_dielectric_constant": 16.1, "mean_born_charges_e": {"Ge": 2.53, "Sb": 2.86, "Se": -1.4}}, "run_times": ["r²SCAN+rVV10 relaxation, perturbation theory with a field and Allen–Feldman sums in our DFT code, 3 runs (100 atoms): 1,082 to 1,151 s each on 16 vCPUs (AMD EPYC).", "r²SCAN+rVV10 relaxation, perturbation theory and Allen–Feldman sums in our DFT code, 3 runs (100 atoms): 981 to 1,124 s each on 16 vCPUs (AMD EPYC)."]}